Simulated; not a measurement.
{"formula": "ZnBeTe2", "space_group": "Pmc2_1", "property": "electronic permittivity and Born charges", "method": {"name": "HSE06 perturbation theory, with the ions held, on the structure from r²SCAN+rVV10", "program": "dft", "known_error": "In our tests of HSE06 on 19 crystals without moments, the electronic permittivity was typically 2% from the measured one, and at worst 35% too low."}, "notes": ["The indices and the reflectance, at normal incidence, hold well below the gap and above the vibrations, and the polarisability is by Clausius and Mossotti's relation. A single permittivity is a mean over directions, and the single index and the reflectance follow from the mean electronic permittivity. The principal indices are listed lowest first, and the birefringence is their spread.", "Tensors have x along a and y in the plane of a and b, and a Born tensor is that of the atom at its site's listed position, with a row for each direction of the field. An element's sites are numbered in the structure's order.", "The structure's stability wasn't tested in HSE06.", "The values leave out spin–orbit coupling.", "The remaining notes are on the crystal's structure and ground state.", "The gap in r²SCAN+rVV10 is typically 20 to 30% too narrow, by our tests.", "With spin–orbit coupling a gap in r²SCAN+rVV10 is usually too narrow, so it needn't be nearer the real one than the gap without."], "caution": "Some of these results are doubtful; see the notes after them.", "structure": {"cell": {"a": 4.118, "b": 7.172, "c": 6.815}, "sites": [["Zn", "2a", 0, 0.1702, 0], ["Be", "2b", 0.5, 0.3381, 0.4963], ["Te", "2a", 0, 0.1796, 0.385], ["Te", "2b", 0.5, 0.3486, 0.8568]], "relaxed_in": "r²SCAN+rVV10", "starting_structure": "a calculated one from the Alexandria database"}, "values": {"electronic_permittivity": 7.03, "refractive_index": 2.65, "principal_refractive_indices": [2.631, 2.648, 2.675], "birefringence": 0.043, "reflectance_below_the_gap": 0.205, "electronic_polarisability_Å3_per_formula_unit": 16.0, "electronic_permittivity_tensor": [[6.92, 0, 0], [0, 7.01, 0], [0, 0, 7.15]], "born_charges_e": [{"site": "Zn", "mean": 1.89, "tensor": [[1.77, 0, 0], [0, 1.93, -0.08], [0, 0.01, 1.98]]}, {"site": "Be", "mean": 1.47, "tensor": [[1.54, 0, 0], [0, 1.35, -0.07], [0, 0.02, 1.54]]}, {"site": "Te1", "mean": -1.66, "tensor": [[-1.71, 0, 0], [0, -1.61, -0.04], [0, -0.02, -1.67]]}, {"site": "Te2", "mean": -1.7, "tensor": [[-1.6, 0, 0], [0, -1.67, -0.02], [0, -0.05, -1.84]]}]}, "ground_state": {"method": "r²SCAN+rVV10", "program": "dft", "energy_above_hull_meV_per_atom": 18, "magnetic_order": "none"}, "notes_on_the_results": {"notes": ["Those differ slightly, which adds to the error of any difference between the runs, and can by itself fail a check.", "The field's first k-mesh was too coarse, so HSE06's response is from a finer one."]}, "run_times": {"this_property": ["HSE06 single point (8 atoms, 24 k-points): 20 s on 16 vCPUs (Intel Xeon).", "HSE06 DFPT permittivity and Born charges with their ground state (8 atoms, 24 k-points): 4.0 min on 16 vCPUs (AMD EPYC).", "r²SCAN DFPT permittivity and Born charges with their ground state (8 atoms, 24 k-points): 71 s on 4 vCPUs (Intel Xeon).", "r²SCAN DFPT permittivity and Born charges with their ground state (8 atoms, 72 k-points, further k-points of its own for the field's response): 32 s on 16 vCPUs (AMD EPYC).", "HSE06 DFPT permittivity and Born charges with their ground state (8 atoms, 108 k-points, further k-points of its own for the field's response): 3.0 min on 32 vCPUs (Intel Xeon).", "Together these used 3.0 vCPU-hours."]}}